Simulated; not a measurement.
{"formula": "NaLi2PO4", "space_group": "Pnma", "property": "electronic permittivity and Born charges", "method": {"name": "HSE06 perturbation theory, with the ions held, on the structure from r²SCAN", "program": "dft", "known_error": "In our tests of HSE06 on 19 crystals without moments, the electronic permittivity was typically 2% from the measured one, and at worst 35% too low."}, "notes": ["The indices and the reflectance, at normal incidence, hold well below the gap and above the vibrations, and the polarisability is by Clausius and Mossotti's relation. A single permittivity is a mean over directions, and the single index and the reflectance follow from the mean electronic permittivity. The principal indices are listed lowest first, and the birefringence is their spread.", "Tensors have x along a and y in the plane of a and b, and a Born tensor is that of the atom at its site's listed position, with a row for each direction of the field. An element's sites are numbered in the structure's order.", "The structure's stability wasn't tested in HSE06.", "The remaining notes are on the crystal's structure and ground state.", "The gap in r²SCAN is typically 20 to 30% too narrow, by our tests."], "values": {"electronic_permittivity": 2.34, "refractive_index": 1.53, "principal_refractive_indices": [1.527, 1.531, 1.532], "birefringence": 0.006, "reflectance_below_the_gap": 0.044, "electronic_polarisability_Å3_per_formula_unit": 6.17, "electronic_permittivity_tensor": [[2.35, 0, 0], [0, 2.33, 0], [0, 0, 2.35]], "born_charges_e": [{"site": "Na", "mean": 1.09, "tensor": [[1.09, 0, 0], [0, 1.09, 0], [0.06, 0, 1.1]]}, {"site": "Li", "mean": 1.04, "tensor": [[1.04, -0.04, 0.04], [0.05, 1.04, 0.06], [-0.03, -0.05, 1.04]]}, {"site": "P", "mean": 3.13, "tensor": [[3.11, 0, 0.01], [0, 3.14, 0], [0.01, 0, 3.15]]}, {"site": "O1", "mean": -1.57, "tensor": [[-2.18, 0, 0.17], [0, -1.29, 0], [0.2, 0, -1.24]]}, {"site": "O2", "mean": -1.57, "tensor": [[-1.21, 0, -0.15], [0, -1.3, 0], [-0.16, 0, -2.19]]}, {"site": "O3", "mean": -1.59, "tensor": [[-1.44, 0.34, -0.13], [0.39, -1.86, 0.35], [-0.15, 0.34, -1.45]]}]}, "measured": ["Measured: refractive index 1.54 (nalipoite, single crystal, at 589 nm, middle principal value).", "Measured: refractive index 1.533 (nalipoite, single crystal, at 589 nm, least principal value)."], "structure": {"cell": {"a": 9.944, "b": 6.867, "c": 4.899}, "sites": [["Na", "4c", 0.1122, 0.25, 0.2389], ["Li", "8d", 0.1558, 0.0004, 0.7092], ["P", "4c", 0.4027, 0.25, 0.7023], ["O", "4c", 0.0562, 0.25, 0.7428], ["O", "4c", 0.3804, 0.25, 0.3888], ["O", "8d", 0.1618, 0.5657, 0.3251]], "relaxed_in": "r²SCAN", "starting_structure": "a measured one from the Crystallography Open Database"}, "ground_state": {"method": "r²SCAN", "program": "dft", "energy_above_hull_meV_per_atom": 0, "magnetic_order": "none"}, "run_times": {"this_property": ["HSE06 single point (32 atoms, 12 k-points): 24 s on 16 vCPUs (Intel Xeon).", "HSE06 DFPT permittivity and Born charges with their ground state (32 atoms, 12 k-points, further k-points of its own for the field's response): 89 s on 16 vCPUs (Intel Xeon).", "Together these used 30 vCPU-minutes."]}}